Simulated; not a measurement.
{"formula": "FeAsP", "space_group": "P2_1/c", "property": "band gap", "method": {"name": "HSE06, without phonons or spin–orbit coupling, but for the values that name the coupling", "program": "dft", "known_error": "In our tests on eight compounds of Cr, Fe, Co or Ni without moments, HSE06's gap was always wider than the measured one, by 0.5 to 2.3 eV, about as much as it lay above plain r²SCAN's."}, "notes": ["If this gap lies between the filled and the empty d levels of Fe, HSE06 may overstate it, since in pyrite it sets such levels over 1 eV farther apart than GW does (Zhang and Jiang, 2021, Front. Chem. 9, 747972).", "HSE06's band edges were sought on its k-mesh, at points where the ground state's bands lie at or near their edges, and where its own levels pointed to a narrower gap. So a place that symmetry doesn't fix is usually taken from those bands, and is only rough.", "Coordinates of k are in the reciprocal axes of the conventional cell.", "The remaining notes are on the crystal's structure and ground state.", "r²SCAN puts the magnetic metals Cr, Fe and Co too low in energy beside many of their compounds, so one that has been made can seem unstable, most of all where that element is among its competing phases."], "structure": {"cell": {"a": 5.595, "b": 5.799, "c": 5.807, "beta": 118.77}, "sites": [["Fe", "4e", 0.2399, 0.0064, 0.4917], ["As", "4e", 0.3353, 0.6311, 0.6659], ["P", "4e", 0.1592, 0.1372, 0.8147]], "relaxed_in": "r²SCAN", "starting_structure": "a calculated one from the Alexandria database"}, "values": {"band_gap_eV": 1.39, "gap_type": "indirect", "valence_top_at": "zone-boundary point k = (0, 0.5, 0)", "conduction_bottom_at": "near k = (0.54, 0.01, −0.27)", "least_direct_gap_eV": 1.85, "least_direct_gap_at": "near k = (0.4, 0.33, −0.19)", "band_gap_with_spin_orbit_eV": 1.38}, "ground_state": {"method": "r²SCAN", "program": "dft", "energy_above_hull_meV_per_atom": 33, "band_gap_eV": 0.57, "magnetic_order": "none"}, "notes_on_the_results": {"notes": ["The gap with spin–orbit coupling is HSE06's, less the 0.01 eV that the coupling takes from the gap in r²SCAN on this structure."]}, "run_times": {"this_property": ["HSE06 single point with band energies (12 atoms, 90 k-points, bands at 11 k-points): 26 s on 16 vCPUs (AMD EPYC).", "r²SCAN+SOC single point with band energies (12 atoms, 90 k-points, with a search for the band edges over many further k-points): 23 s on 16 vCPUs (AMD EPYC).", "Together these used 13 vCPU-minutes.", "Of these, the runs added for a study of the band edges with spin–orbit coupling (methods run: r²SCAN+SOC) used 6.1 vCPU-minutes.", "A calculation may also rest on runs that weren't added for it."]}}